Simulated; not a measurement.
{"formula": "C3H4N4O2", "space_group": "P2_1/c", "property": "effective masses", "method": {"name": "r²SCAN+rVV10 without spin–orbit coupling or phonons, as the bare bands' conductivity masses, averaged over each edge's carriers at 300 K", "program": "The DFT code and BoltzTraP2 26.3.1"}, "notes": ["A carrier's mass is the harmonic mean over directions.", "The distance to the next band is the least at one k-point, among the states within 0.1 eV of the edge.", "A density-of-states mass gives the effective density of states at 300 K, and can lie under the conductivity mass where a band isn't parabolic.", "Values are capped at 50 mₑ. A heavier mass is only rough, and the interpolation's noise can make it far too light.", "Coordinates of k are in the reciprocal axes of the conventional cell.", "The remaining notes are on the crystal's structure and ground state.", "In a crystal of molecules, the gap in r²SCAN+rVV10 was typically 35 to 45% narrower than by G₀W₀ in our tests."], "values": {"electron_mass_mₑ": 7.9, "electron_masses_by_direction_mₑ": {"along b": 3.3, "at 4° from the normal to the ab plane": 18, "at 4° from a": "over 50"}, "electron_density_of_states_mass_mₑ": 9.7, "effective_density_of_conduction_states_at_300_K_per_cm3": 7.6e+20, "conduction_bottom_at": "Γ", "distance_to_the_next_conduction_band_eV": 0.0, "hole_mass_mₑ": "over 50", "hole_masses_by_direction_mₑ": {"along b": 37, "at 2° from the normal to the ab plane": 44, "at 2° from a": "over 50"}, "hole_density_of_states_mass_mₑ": 21, "effective_density_of_valence_states_at_300_K_per_cm3": 2.5e+21, "valence_top_at": "zone-boundary point k = (0.5, 0, 0)", "distance_to_the_next_valence_band_eV": 0.0}, "structure": {"cell": {"a": 7.06, "b": 7.139, "c": 9.953, "beta": 102.38}, "sites": [["C", "4e", 0.0447, 0.1156, 0.1968], ["C", "4e", 0.1654, 0.0925, 0.3403], ["C", "4e", 0.3552, 0.1886, 0.3647], ["H", "4e", 0.0844, 0.1445, 0.4147], ["H", "4e", 0.1871, 0.5575, 0.8605], ["H", "4e", 0.2119, 0.5805, 0.4067], ["H", "4e", 0.4168, 0.2437, 0.1641], ["O", "4e", 0.0989, 0.1929, 0.1031], ["O", "4e", 0.1305, 0.5432, 0.3145], ["N", "4e", 0.3801, 0.6801, 0.5362], ["N", "4e", 0.3826, 0.6717, 0.6659], ["N", "4e", 0.4528, 0.2461, 0.2709], ["N", "4e", 0.4603, 0.2341, 0.4874]], "relaxed_in": "r²SCAN+rVV10", "starting_structure": "a measured one from the Crystallography Open Database"}, "ground_state": {"method": "r²SCAN+rVV10", "program": "dft", "energy_above_hull_meV_per_atom": 247, "magnetic_order": "none"}, "notes_on_the_results": {"notes": ["Electrons, whose edge lies at Γ: 3.30 mₑ along b, 17.6 at 4° from the normal to the ab plane and 54 at 4° from a, with a harmonic mean of 7.93. Their density-of-states mass, with all bands and valleys, is 9.70 mₑ. At the edge's own wavevector, the next band lies 0.08 eV higher. Among the states within 0.1 eV of the edge, that vertical distance falls to zero.", "Holes, whose edge lies at the zone-boundary point k = (0.5, 0, 0): 37.0 mₑ along b, 44.1 at 2° from the normal to the ab plane and 120 at 2° from a, with a harmonic mean of 52. Their density-of-states mass, with all bands and valleys, is 21.5 mₑ. At the edge's own wavevector, the next band lies 0.07 eV lower. Among the states within 0.1 eV of the edge, that vertical distance falls to zero.", "The remaining notes are on the crystal's structure and ground state.", "Its volume ends 5% smaller than in the measured structure from which it began. The calculation leaves out thermal and zero-point expansion."], "on_the_method": {"known_error": "We have no test on crystals of molecules or on bands as narrow as its electrons' and holes', whose masses depend strongly on the functional, and whose real carriers often hop as small polarons."}}, "run_times": {"this_property": ["r²SCAN+rVV10 single point with band energies, 6 runs (52 atoms, 24 k-points): from 7 s (bands at 1 k-point) to 44 s (bands at 320 k-points) on 16 vCPUs (AMD EPYC), summing to 2.6 min.", "BoltzTraP2, band interpolation and Boltzmann transport (52 atoms, 8 bands, 398 irreducible k-points): 4 s on 4 vCPUs (Intel Xeon).", "Together these used 42 vCPU-minutes."]}}